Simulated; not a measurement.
{"formula": "AlP", "space_group": "F-43m", "property": "an insulator's onset of absorption, refractive index and limiting solar efficiency", "method": {"name": "an absorption spectrum, starting from the crystal as relaxed in r²SCAN", "program": "dft", "settings": {"gap": "G0W0", "wavelength": 589, "thickness": 500}, "run_in": "r²SCAN", "by_quantity": ["optical gap: r²SCAN with independent particles and G₀W₀'s gap, where absorption reaches 1 per μm; by direct transitions alone, 1.86 eV above the indirect gap", "band gap: G₀W₀ from r²SCAN", "birefringence: r²SCAN with independent particles and G₀W₀'s gap, at 589 nm; in size", "birefringence: r²SCAN with independent particles and G₀W₀'s gap, at long wavelengths; in size", "electronic permittivity: r²SCAN with independent particles and G₀W₀'s gap", "refractive index: r²SCAN with independent particles and G₀W₀'s gap, at 589 nm", "refractive index: r²SCAN with independent particles and G₀W₀'s gap, at long wavelengths"], "in_general": "Direct transitions are summed as independent particles, usually on r²SCAN's bands, and all are moved by one shift, to the chosen method's least direct gap. Excitons, local fields, phonons and spin–orbit coupling are left out. Abbe numbers are typically a quarter too high, and absorption near the edge is often only half the measured. The DFT code gives the shifted dielectric function and the gap's transitions, from few k-points, since it interpolates by k·p theory. Our own scripts work out the absorption, indices, Kane energy and a film's limiting efficiency under NREL's ASTM G173 spectrum.", "caveats": ["A shift to G₀W₀'s gap, with no excitons to draw the absorption back down, tends to make the index and its dispersion too low, most where the gap is wide."]}, "notes": ["A shift to G₀W₀'s gap, with no excitons to draw the absorption back down, tends to make the index and its dispersion too low, most where the gap is wide. Our tests of the index and the Abbe number were with HSE06's gap."], "structure": {"cell": {"a": 5.479}, "sites": [["Al", "4a", 0, 0, 0], ["P", "4c", 0.25, 0.25, 0.25]], "relaxed_in": "r²SCAN", "starting_structure": "a measured one from the Crystallography Open Database"}, "values": {"photon_energy_at_which_absorption_reaches_1_per_μm_in_eV": "4.51 (by direct transitions alone, 1.86 eV above the indirect gap)", "height_of_the_onset_of_absorption_above_the_band_gap_in_eV": 1.86, "Kane_energy_of_the_transition_across_the_least_direct_gap_in_eV": 16.56, "spread_of_the_onset_of_absorption_between_polarisations_in_eV": 0, "absorption_coefficient_at_589_nm_in_per_μm": 0, "limiting_solar_efficiency_of_a_film_500_nm_thick_in_%": 0, "refractive_index_at_589_nm": 2.81, "refractive_index_at_589_nm_if_that_lies_below_the_direct_gap": 2.81, "long-wave_refractive_index_by_independent_particles": 2.65, "electronic_permittivity_by_independent_particles": 7.04, "birefringence_at_589_nm": 0, "birefringence_at_589_nm_if_that_lies_below_the_direct_gap": 0, "long-wave_birefringence_by_independent_particles": 0, "Abbe_number": 14.7, "band_gap_by_G₀W₀_to_which_the_spectrum_is_moved_in_eV": 2.65}, "notes_on_the_results": {"notes": ["Optical spectrum by independent particles, in the DFT code with r²SCAN, without excitons, local fields, phonons or spin–orbit coupling. Every transition is moved up by 0.55 eV, which makes the least direct gap the same as in G₀W₀ from r²SCAN, 4.46 eV. The band gap in G₀W₀ from r²SCAN is 2.65 eV, and without phonons nothing is absorbed between the two.", "The transition across r²SCAN's least direct gap, at Γ, is allowed: its Kane energy 2|p|²/m is 16.56 eV, as a mean over polarisations. That is summed over the 3 transitions within about 0.03 eV of the lowest.", "Averaged over polarisations, absorption reaches 1 per μm (10⁴ cm⁻¹) at 4.51 eV, which is 1.86 eV above the band gap of 2.65 eV, and 10 per μm at 4.63 eV. At 589 nm (2.10 eV) there is none.", "Up to 11 eV, the mean ε₂ has peaks of 34 at 5.5 eV and 17 at 6.5 eV.", "With the ions held, the mean permittivity is 7.04 in the static limit, for a long-wave index of 2.65. At 589 nm the refractive index is 2.81. The index rises by 0.1234 from 656 to 486 nm, for an Abbe number of 14.7.", "Sunlight (AM1.5G) offers 4.5 mA/cm² above the band gap of 2.65 eV, of which a film 500 nm thick on a mirror, with no reflection at its front, absorbs 0.0 by direct transitions. With only the radiative loss of a perfect absorber with that gap, the film's efficiency would be 0.0%."]}, "run_times": {"this_calculation": ["G₀W₀@r²SCAN quasiparticle energies with their ground state, 7 runs (2 atoms): from 2 s (2×2×2 k-mesh, 97 bands, 100 eV screening cutoff) to 2.3 min (2×2×2 k-mesh, 1,380 bands, 600 eV screening cutoff) on 4 vCPUs, summing to 4.5 min.", "r²SCAN single point with band energies, 2 runs (2 atoms, 6×6×6 k-mesh): 1 s (bands at 9 k-points) and 1 s (bands at 16 k-points) on 4 vCPUs (AMD EPYC).", "r²SCAN single point with independent-particle optics, 2 runs (2 atoms, 7×7×7 k-mesh): 1 s (1 k-point for the optics, 6 empty bands) and 2 s (9 empty bands) on 4 vCPUs.", "Together these used 18 vCPU-minutes."]}}